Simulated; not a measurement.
{"formula": "KLi2PSe4", "space_group": "I-42m", "property": "refractive index and optical absorption", "method": {"name": "r²SCAN+rVV10 by independent particles, moved to HSE06's gap, without excitons, local fields, phonons or spin–orbit coupling", "program": "dft", "known_error": "In our tests on 54 crystals with direct gaps over 1.2 eV, it missed the refractive index measured below the gap by 3% on average, while Abbe numbers were about a quarter too high, and absorption near the edge was often only half the measured."}, "notes": ["The onsets share the error of HSE06's gap. In our tests on 150 semiconductors to which it gave 1 to 4 eV, HSE06 missed the measured gap by 0.3 eV on average, and was up to about 1 eV too narrow in ionic ones.", "Coordinates of k are in the reciprocal axes of the conventional cell.", "The remaining notes are on the crystal's structure and ground state.", "The gap in r²SCAN+rVV10 is typically 20 to 30% too narrow, by our tests."], "caution": "Some of these results are doubtful; see the notes after them.", "structure": {"cell": {"a": 6.828, "c": 8.338}, "sites": [["K", "2a", 0, 0, 0], ["Li", "4d", 0, 0.5, 0.25], ["P", "2b", 0, 0, 0.5], ["Se", "8i", 0.1886, 0.1886, 0.3496]], "relaxed_in": "r²SCAN+rVV10", "starting_structure": "a calculated one from the Alexandria database"}, "values": {"refractive_index_at_long_wavelengths": 2.2, "electronic_permittivity": 4.86, "refractive_index_at_589_nm": 2.31, "refractive_index_at_589_nm_by_polarisation": {"across c": 2.33, "along c": 2.28}, "birefringence_at_long_wavelengths": 0.051, "birefringence_at_589_nm": 0.058, "abbe_number": null, "onset_of_direct_absorption_at_1_per_μm_eV": 3.32, "onset_above_band_gap_eV": 1.01, "onset_of_direct_absorption_at_10_per_μm_eV": 4.08, "direct_absorption_at_589_nm_per_μm": 0, "efficiency_of_an_ideal_solar_cell_0.5_μm_thick_by_direct_absorption_percent": 3.3}, "ground_state": {"method": "r²SCAN+rVV10", "program": "dft", "energy_above_hull_meV_per_atom": 0, "magnetic_order": "none"}, "notes_on_the_results": {"notes": ["Every transition is moved up by 0.61 eV, which makes the least direct gap 2.31 eV, as in HSE06. That is also its band gap.", "The transition across r²SCAN+rVV10's least direct gap, at the zone-boundary point k = (0, 0, 1), is forbidden or nearly so: its Kane energy 2|p|²/m is under 0.01 eV. The first transition at that point whose mean Kane energy is 1 eV or more lies 2.09 eV higher.", "Direct absorption that is under 1 per μm, but can still matter in a thick piece, begins at the least direct gap of 2.31 eV.", "Some polarisation reaches 1 per μm at 3.19 eV, and at 3.36 eV all of them do, a spread of 0.17 eV. By axis, it is first reached at 3.36 eV across c and 3.19 eV along c.", "Up to 9 eV, the mean ε₂, smoothed by 0.1 eV, has peaks of 6.6 at 4.6 eV, 6.7 at 5.7 eV and 7.1 at 7.5 eV.", "The mean index rises by 0.0934 from 656 to 486 nm, for an Abbe number of 14.1, which doesn't count, since the crystal absorbs at or near those wavelengths.", "Sunlight (AM1.5G) offers 8.8 mA/cm² above the band gap of 2.31 eV, of which a film 500 nm thick on a mirror, with no reflection at its front, absorbs 1.8. With only the radiative loss of a perfect absorber with that gap, a film's efficiency would be 3.3%.", "Spin–orbit coupling, which is left out, narrows the band gap by 0.05 eV, and may move the onsets by as much."]}, "run_times": {"this_property": ["HSE06 single point with band energies (8 atoms, 75 k-points, bands at 3 k-points): 17 s on 16 vCPUs (AMD EPYC).", "r²SCAN+rVV10 single point with independent-particle optics (8 atoms, 5×5×5 k-mesh, 79 bands, k·p interpolation between the k-points): 19 s on 4 vCPUs (AMD EPYC).", "r²SCAN+rVV10 single point with independent-particle optics (8 atoms, 5×5×5 k-mesh, 1 k-point for the optics, 15 empty bands): 11 s on 4 vCPUs (AMD EPYC).", "Together these used 6.5 vCPU-minutes."]}}